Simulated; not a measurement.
{"formula": "Ni2PtCu2Ga2", "space_group": "C2/m", "property": "electric field gradients and quadrupole couplings", "method": {"name": "r²SCAN", "program": "our DFT code", "known_error": "These runs use's own PAW data, which differ from the ground state's."}, "notes": ["The gradients are for atoms at rest. Vzz is the tensor's principal value of largest size. A coupling is the size of eQVzz/h, for the isotope's tabulated quadrupole moment Q (Stone, IAEA, INDC(NDS)-0833, 2021).", "Spin–orbit coupling is left out, which can move the gradients at and beside Pt. In our tests it moved some heavy elements' by next to nothing, and Bi's in Bi₂Se₃ by over half.", "We haven't compared a gradient at Pt with measurement, so the known error doesn't cover it."], "caution": "Some of these results are doubtful; see the notes after them.", "structure": {"cell": {"a": 7.997, "b": 3.636, "c": 6.074, "beta": 97.61}, "sites": [["Ni", "4i", 0.1396, 0, 0.4339], ["Pt", "2a", 0, 0, 0], ["Cu", "4i", 0.4278, 0, 0.3034], ["Ga", "4i", 0.2852, 0, 0.8127]], "relaxed_in": "r²SCAN", "starting_structure": "a calculated one from the Alexandria database"}, "values": {"sites": {"Ni": {"Vzz_1e21_V_per_m2": -1.53, "asymmetry": 0.84, "isotope": "61Ni", "quadrupole_coupling_size_MHz": 5.97, "highest_NQR_line_MHz": 3.32}, "Pt": {"Vzz_1e21_V_per_m2": -15.9, "asymmetry": 0.09, "Vzz_axis": "at 65° to its shortest bond (to Ga)"}, "Cu": {"Vzz_1e21_V_per_m2": 2.27, "asymmetry": 0.33, "isotope": "63Cu", "quadrupole_coupling_size_MHz": 12.1, "highest_NQR_line_MHz": 6.14}, "Ga": {"Vzz_1e21_V_per_m2": -2.25, "asymmetry": 0.78, "isotope": "69Ga", "quadrupole_coupling_size_MHz": 9.3, "highest_NQR_line_MHz": 5.1}}}, "ground_state": {"method": "r²SCAN", "program": "our DFT code", "energy_above_hull_meV_per_atom": 75, "magnetic_order": "none"}, "notes_on_the_results": {"notes": ["By Löwdin's projections in our DFT code, Pt's d orbitals hold 9.08 electrons, and dxy + dx²−y² − (dxz + dyz)/2 − dz² is −0.04, with z along the axis of Vzz. These counts move charge from anions to cations, so they compare only between sites with like neighbours, and to about 0.03 electron. A positive imbalance makes Vzz more positive, but uneven p orbitals, which aren't counted, often outweigh it.", "The gradient at Pt is what is left of large parts that cancel.", "The gradient at Ni is less sure than the known error says. In our repeats of gradients over 0.3 × 10²¹ V/m² that passed our other checks, our DFT code's and VASP's sizes differed by over a quarter at 17 of 48 sites of Ni, against 4% of the sites of most other elements.", "At Ni, Cu and Ga, a coarser mesh of k-points may change the gradient by up to a quarter, or by 0.04 × 10²¹ V/m² where it is small.", "Where the asymmetry is near 1, Vzz's sign and axis say little."]}, "run_times": {"this_property": ["Our DFT code, r²SCAN single point with electric field gradients (7 atoms, 4,732 k-points): 86 s on 16 vCPUs (Intel Xeon).", "Our DFT code, r²SCAN single point with electric field gradients on a coarser k-mesh as a check (7 atoms, 2,304 k-points): 59 s on 4 vCPUs (Intel Xeon).", "Our DFT code, r²SCAN single point (7 atoms, 1,080 k-points): 18 s on 16 vCPUs (AMD EPYC).", "Together these used 32 vCPU-minutes."]}}